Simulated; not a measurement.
{"material": "HfO2 with Sc on 6.25% of the cation sites and compensating vacancies on 1.56% of the O sites, as a (001) film at +2% biaxial strain", "wanted": "its permittivity, stiffness and piezoelectric constants", "series": ["Fluorite oxides with 2 Sc on cation sites and 1 anion vacancy, in a cell of 32 formula units, as a (001) film at +2% strain: the host changes", "HfO2 with 2 X on cation sites and 1 anion vacancy, in a cell of 32 formula units, as a (001) film at +2% strain: the element X changes", "HfO2 with 2 Sc on cation sites and 1 anion vacancy, in a cell of 32 formula units, as a (001) film: the strain changes", "HfO2 with 2n Sc on cation sites and n anion vacancies, in a cell of 32 formula units, as a (001) film at +2% strain: the number n changes"], "method": "Plane-wave PAW DFT in our DFT code, at 0 K, in a neutral periodic cell of 32 formula units, Hf30Sc2O63, with a smooth cutoff centred at 570 eV (510 in HSE06). Structures were searched with the learned potential PET-MAD, and relaxed on the forces of r²SCAN+rVV10. The cations are in one fixed quasi-random arrangement. Vacancies and guest anions are on the lowest sites that a search of each stress-free phase found. The search for the tetragonal phase leans against forms in which Hf and Zr lose their eighth bond, so such a form can lie lower. The film is a bulk cell with no surfaces, whose plane is held at this strain from the same composition's stress-free polar phase (positive is tensile). It can stretch and shear out of that plane. The other phases are clamped to that plane, each in the lowest of the orientations that fit it best. One that wasn't found may last in an orientation that fits less well. Values in r²SCAN, PBEsol and LDA are each relaxed again in that functional, on its own lattice. Gaps are between the last filled and the first empty level on four k-points that include Γ, after a search for lower electronic states, and HSE06's are on the r²SCAN+rVV10 structures. Optical permittivities and Born charges are by perturbation theory, on k-points that our DFT code refines. The ions' harmonic response, the stiffness and the Berry phases are by finite differences on the k-point (¼, ¼, ¼).", "definitions": "Permittivities are relative and at fixed strain, stiffnesses are at fixed field, and piezoelectric constants are the proper ones. All are those of one domain, with no part from moving walls, hopping defects or a change of phase. Axes 1, 2 and 3 are x, y and z, which lie along or near each cell's a, b and c. In the polar phase a is the long axis, and c points along the polarisation as counted from the fluorite structure. The tetragonal phase has a cell like the fluorite's, and its fourfold axis is that of its largest shift, which is usually a. d33f is along the normal of the film, with the plane across it clamped. A mean is a third of the trace. Stiffnesses are the slopes of the stress in the strained state, and C13 is that of σ3. The effective polar frequency is that at which one vibration with all the Born charges' strength would give the ions' part of the permittivity. The shifts are means along axis 3, for a field or a strain along it, and linearity is tested only there. Coordinations are Hoppe's effective ones.", "known_errors": ["Mean errors of r²SCAN+rVV10 against measurements at room temperature, with marks that were set beforehand: monoclinic and polar fluorites' static permittivity, 17% on 4 values (mark 25%); bulk yttria-stabilised zirconia's static permittivity, 21% on 4 values (mark 20%) and 44% on 1 change with doping, which misses; doped tetragonal and cubic films' static permittivity, 41% on 6 values (mark 25%), which misses; yttria-stabilised zirconia's optical permittivity, 9% on 1 value (mark 10%).", "For HfO2 and its alloys alone, the sizes were off by these amounts: static permittivity −31 to +145% (8 values).", "For ZrO2 and its alloys alone, the sizes were off by these amounts: static permittivity −11 to +27% (6 values); optical permittivity +9% (1 value).", "Laboratories differ by up to about half on these permittivities. Stiffnesses, piezoelectric constants, strained films and uncompensated vacancies weren't checked against measurements.", "Against denser k-meshes, in one or two doped cells, the semilocal permittivities, stiffnesses and e33 moved by 0.2% at most, and the shears' e by under 2%, but the one k-point splits tetragonal HfO2's two equal principal values by up to 6%.", "In 16 polar cells VASP, along our DFT code's patterns of shifts, differed on average by 2.9% in the ions' part of ε33, 3.7% in e33 and 0.6% in C33.", "In 3 doped hafnias, the standard deviation between two or three quasi-random arrangements was 0 to 2% in the monoclinic phase's mean static permittivity, 1 to 5% in the polar one's, 18 to 39% in the tetragonal one's and 7 to 43% in e33.", "In 5 doped zirconias, the standard deviation between two or three quasi-random arrangements was 0 to 1% in the monoclinic phase's mean static permittivity, 1 to 10% in the polar one's, 2 to 7% in the tetragonal one's and 3 to 32% in e33."], "phases": {"polar orthorhombic (Pca2₁)": {"mean_static_permittivity": {"r²SCAN+rVV10": 23.0, "r²SCAN": 24.0, "PBEsol": 24.6, "LDA": 22.9}, "static_permittivity_normal_to_the_film": {"r²SCAN+rVV10": 23.5, "r²SCAN": 24.7, "PBEsol": 24.6, "LDA": 22.8}, "static_permittivity_11_22_33": {"r²SCAN+rVV10": [19.9, 25.6, 23.5], "r²SCAN": [20.3, 27.1, 24.7], "PBEsol": [21.3, 27.7, 24.6], "LDA": [20.3, 25.6, 22.8]}, "mean_optical_permittivity": {"r²SCAN+rVV10": 4.68, "r²SCAN": 4.65, "PBEsol": 5.09, "LDA": 5.11}, "e33_C_per_m2": {"r²SCAN+rVV10": -1.88, "r²SCAN": -1.9, "PBEsol": -1.84, "LDA": -1.87}, "e31_C_per_m2": {"r²SCAN+rVV10": -2.64, "r²SCAN": -3.22, "PBEsol": -2.62, "LDA": -2.03}, "e32_C_per_m2": {"r²SCAN+rVV10": -1.65, "r²SCAN": -1.79, "PBEsol": -1.64, "LDA": -1.48}, "e15_C_per_m2": {"r²SCAN+rVV10": -0.51, "r²SCAN": -0.63, "PBEsol": -0.52, "LDA": -0.39}, "e24_C_per_m2": {"r²SCAN+rVV10": 0.42, "r²SCAN": 0.36, "PBEsol": 0.46, "LDA": 0.52}, "d33f_pm_per_V": {"r²SCAN+rVV10": -5.1, "r²SCAN": -5.2, "PBEsol": -5.26, "LDA": -5.15}, "C11_C22_C33_GPa": {"r²SCAN+rVV10": [276, 376, 367], "r²SCAN": [226, 368, 365], "PBEsol": [265, 357, 350], "LDA": [325, 381, 364]}, "C23_C13_C12_GPa": {"r²SCAN+rVV10": [112, 78, 86], "r²SCAN": [107, 60, 65], "PBEsol": [109, 78, 84], "LDA": [119, 101, 110]}, "C44_C55_C66_GPa": {"r²SCAN+rVV10": [86, 73, 108], "r²SCAN": [84, 62, 100], "PBEsol": [80, 67, 101], "LDA": [86, 80, 113]}, "gap_eV": {"r²SCAN+rVV10": 3.9, "r²SCAN": 4.01, "PBEsol": 3.54, "LDA": 3.47, "HSE06": 5.07}, "lattice_constants_A": {"r²SCAN+rVV10": [5.329, 5.119, 4.999], "r²SCAN": [5.345, 5.13, 5.016], "PBEsol": [5.326, 5.118, 4.994], "LDA": [5.278, 5.076, 4.945]}, "what_explains_them_in_r²SCAN+rVV10": {"angles_deg": [89.8, 89.8, 90.0], "volume_per_cation_site_A3": 34.09, "density_g_per_cm3": 9.823, "by_element": {"Sc": {"coordination": 6.0, "bond_A": 2.147, "bader_charge_e": 2.12, "mean_born_charge_e": 3.89, "shift_against_O_pm_per_MV_per_cm": 1.0, "shift_against_O_pm_per_percent_of_strain": -1.8}, "Hf": {"coordination": 6.6, "bond_A": 2.14, "bader_charge_e": 2.73, "mean_born_charge_e": 5.17, "shift_against_O_pm_per_MV_per_cm": 0.78, "shift_against_O_pm_per_percent_of_strain": -1.24}, "O": {"coordination": 3.4, "bond_A": 2.141, "bader_charge_e": -1.37, "mean_born_charge_e": -2.58}}, "mean_stress_in_the_plane_GPa": 8.6, "anions'_mean_polar_shift_A": 0.254, "vacancies'_and_guest_anions'_sites": [{"what": "anion vacancy", "bonded_sites": ["Hf", "Hf", "Sc"], "nearest_dopant_A": 2.1}], "effective_polar_frequency_per_cm": 287, "ions'_part_of_the_permittivity_33": {"linear": 18.9, "between fields of ±1 MV/cm": 18.9}, "with_the_ions_clamped": {"e33_C_per_m2": 0.54, "C33_GPa": 428}, "ions'_part_of_e33_C_per_m2": {"linear": -2.42, "between strains of ±0.5%": -2.42}}}, "tetragonal (P4₂/nmc)": {"not_found": "It relaxed to a structure nearer to the polar phase. It ended 0.35 Å rms from the pure polar phase, with 6 atoms over 0.7 Å from its sites, and 48% of the way to the tetragonal phase."}, "monoclinic (P2₁/c)": {"orientation": "It has its long axis (when stress-free) in the film's plane and its twofold axis in the film's plane.", "mean_static_permittivity": {"r²SCAN+rVV10": 17.0, "r²SCAN": 17.5, "PBEsol": 18.0, "LDA": 17.1}, "static_permittivity_normal_to_the_film": {"r²SCAN+rVV10": 19.1, "r²SCAN": 19.6, "PBEsol": 20.3, "LDA": 19.4}, "static_permittivity's_principal_values": {"r²SCAN+rVV10": [14.5, 17.4, 19.2], "r²SCAN": [14.9, 17.8, 19.6], "PBEsol": [15.3, 18.2, 20.4], "LDA": [14.6, 17.4, 19.4]}, "mean_optical_permittivity": {"r²SCAN+rVV10": 4.53, "r²SCAN": 4.5, "PBEsol": 4.9, "LDA": 4.93}, "gap_eV": {"r²SCAN+rVV10": 4.02, "r²SCAN": 4.11, "PBEsol": 3.64, "LDA": 3.56, "HSE06": 5.19}, "lattice_constants_A": {"r²SCAN+rVV10": [5.329, 5.119, 5.117], "r²SCAN": [5.345, 5.13, 5.131], "PBEsol": [5.326, 5.118, 5.118], "LDA": [5.278, 5.076, 5.074]}, "what_explains_them_in_r²SCAN+rVV10": {"angles_deg": [90.2, 99.7, 90.0], "volume_per_cation_site_A3": 34.4, "density_g_per_cm3": 9.733, "by_element": {"Sc": {"coordination": 6.1, "bond_A": 2.122, "bader_charge_e": 2.11, "mean_born_charge_e": 3.87, "shift_against_O_pm_per_MV_per_cm": 0.53}, "Hf": {"coordination": 6.6, "bond_A": 2.122, "bader_charge_e": 2.72, "mean_born_charge_e": 5.11, "shift_against_O_pm_per_MV_per_cm": 0.56}, "O": {"coordination": 3.4, "bond_A": 2.123, "bader_charge_e": -1.36, "mean_born_charge_e": -2.56}}, "mean_stress_in_the_plane_GPa": 0.0, "vacancies'_and_guest_anions'_sites": [{"what": "anion vacancy", "bonded_sites": ["Hf", "Hf", "Sc"], "nearest_dopant_A": 2.1}], "effective_polar_frequency_per_cm": 346, "ions'_part_of_the_permittivity_33": {"linear": 14.5, "between fields of ±1 MV/cm": 14.5}}}}, "changes": {"from": "HfO2 with Sc on 6.25% of the cation sites and compensating vacancies on 1.56% of the O sites, as a (001) film at 0% biaxial strain", "the polar phase's static permittivity normal to the film": {"r²SCAN+rVV10": 1.8, "r²SCAN": 2.4, "PBEsol": 1.9, "LDA": 1.4, "methods_agree_on_the_sign": "yes"}, "the polar phase's e33, in C/m²": {"r²SCAN+rVV10": -0.63, "r²SCAN": -0.77, "PBEsol": -0.64, "LDA": -0.54, "methods_agree_on_the_sign": "yes"}, "the polar phase's d33 with its plane clamped, in pm/V": {"r²SCAN+rVV10": -2.02, "r²SCAN": -2.4, "PBEsol": -2.17, "LDA": -1.85, "methods_agree_on_the_sign": "yes"}}, "r²SCAN+rVV10_structure_of_the_polar_phase": {"cell_A": [[10.657, 0.0, 0.0], [0.0, 10.238, 0.0], [0.031, 0.032, 9.997]], "fractional_positions": {"Sc": "0.9845 0.9964 0.9970; 0.7781 0.4700 0.7382", "Hf": "0.9841 0.9912 0.5024; 0.0140 0.7561 0.7538; 0.0171 0.7589 0.2494; 0.9818 0.4927 0.9972; 0.9836 0.4937 0.4977; 0.0173 0.2549 0.7524; 0.0165 0.2576 0.2472; 0.7682 0.9899 0.7494; 0.7695 0.9967 0.2532; 0.7421 0.7694 0.0198; 0.7346 0.7568 0.5012; 0.7654 0.4928 0.2504; 0.7354 0.2570 0.0006; 0.7340 0.2556 0.4979; 0.4844 0.9929 0.9974; 0.4829 0.9960 0.4973; 0.4982 0.7652 0.7421; 0.5142 0.7583 0.2504; 0.4872 0.4920 0.0022; 0.4868 0.4907 0.5033; 0.5179 0.2583 0.7514; 0.5154 0.2586 0.2497; 0.2598 0.9940 0.7502; 0.2652 0.9918 0.2478; 0.2321 0.7574 0.0001; 0.2309 0.7571 0.4993; 0.2666 0.4897 0.7510; 0.2665 0.4921 0.2507; 0.2331 0.2586 0.0026; 0.2327 0.2574 0.4990", "O": "0.8567 0.8507 0.8756; 0.8857 0.8549 0.6271; 0.8635 0.8588 0.3782; 0.8844 0.8575 0.1300; 0.9207 0.5930 0.8235; 0.8189 0.5903 0.5686; 0.9329 0.5919 0.3197; 0.8154 0.5930 0.0706; 0.8703 0.3464 0.8751; 0.8900 0.3523 0.6221; 0.8613 0.3586 0.3743; 0.8868 0.3615 0.1253; 0.9325 0.0866 0.8137; 0.8146 0.0876 0.5699; 0.9331 0.0937 0.3250; 0.8174 0.0946 0.0762; 0.6120 0.8606 0.8786; 0.6327 0.8910 0.6289; 0.6108 0.8897 0.3783; 0.6366 0.8995 0.1294; 0.5748 0.6524 0.5879; 0.6826 0.6598 0.3228; 0.5740 0.6574 0.0719; 0.6167 0.3934 0.8755; 0.6374 0.3847 0.6239; 0.6126 0.3931 0.3751; 0.6374 0.3908 0.1264; 0.6798 0.1505 0.8263; 0.5663 0.1572 0.5715; 0.6804 0.1587 0.3220; 0.5651 0.1592 0.0705; 0.3579 0.8590 0.8722; 0.3805 0.8609 0.6206; 0.3609 0.8572 0.3726; 0.3902 0.8580 0.1220; 0.4420 0.5943 0.8255; 0.3224 0.5965 0.5774; 0.4338 0.5934 0.3265; 0.3204 0.5931 0.0742; 0.3659 0.3581 0.8767; 0.3886 0.3588 0.6271; 0.3636 0.3592 0.3775; 0.3866 0.3581 0.1270; 0.4346 0.0867 0.8178; 0.3155 0.0925 0.5710; 0.4325 0.0920 0.3206; 0.3194 0.0901 0.0689; 0.1118 0.8891 0.8759; 0.1342 0.8915 0.6258; 0.1120 0.8922 0.3765; 0.1411 0.8866 0.1289; 0.1816 0.6546 0.8225; 0.0678 0.6570 0.5735; 0.1816 0.6563 0.3239; 0.0661 0.6576 0.0708; 0.1153 0.3937 0.8759; 0.1394 0.3922 0.6261; 0.1124 0.3908 0.3753; 0.1381 0.3945 0.1262; 0.1838 0.1600 0.8230; 0.0680 0.1571 0.5721; 0.1837 0.1586 0.3201; 0.0696 0.1613 0.0718"}}, "run_times": ["one phase's search with PET-MAD, and its r²SCAN+rVV10 relaxations in our DFT code, 3 runs (95 atoms): 795 to 1,087 s each on 4 vCPUs (AMD EPYC).", "one phase's search with PET-MAD, and its r²SCAN+rVV10 relaxations in our DFT code, 3 runs (95 atoms): 920 to 1,996 s each on 8 vCPUs (AMD EPYC).", "one phase's r²SCAN+rVV10 relaxations in our DFT code as a clamped film, with starts and steps from PET-MAD, 3 runs (95 atoms): 172 to 353 s each on 8 vCPUs (AMD EPYC 9755).", "r²SCAN+rVV10 relaxations and responses to fields and strains, for 2 phases, in our DFT code (95 atoms): 9,248 s on 8 vCPUs (Intel Xeon).", "the phases relaxed again in r²SCAN, in our DFT code, with steps from PET-MAD (95 atoms): 402 s on 8 vCPUs (Intel Xeon).", "r²SCAN relaxations and responses to fields and strains, for 2 phases, in our DFT code (95 atoms): 1,363 s on 16 vCPUs (AMD EPYC).", "the phases relaxed again in PBEsol, in our DFT code, with steps from PET-MAD (95 atoms): 168 s on 8 vCPUs (AMD EPYC).", "PBEsol relaxations and responses to fields and strains, for 2 phases, in our DFT code (95 atoms): 1,574 s on 8 vCPUs (AMD EPYC).", "the phases relaxed again in LDA, in our DFT code, with steps from PET-MAD (95 atoms): 198 s on 8 vCPUs (AMD EPYC).", "LDA relaxations and responses to fields and strains, for 2 phases, in our DFT code (95 atoms): 2,383 s on 8 vCPUs (AMD EPYC).", "HSE06 single points in our DFT code, with a search for lower electronic states (95 atoms): 1,048 s on 16 vCPUs (Intel Xeon)."]}